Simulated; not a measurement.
{"formula": "AgCO2", "space_group": "P2_1/c", "property": "lattice thermal conductivity", "of": {"temperature_K": 600}, "method": {"name": "the phonons' Boltzmann equation by relaxation times, with three-phonon and isotope scattering, and wave-like tunnelling between branches, on forces from r²SCAN", "program": "The DFT code and phono3py 4.13, with our own scripts for the force constants", "known_error": "In our tests near 300 K, some in PBEsol, crystals that were too anharmonic for this method or had imaginary modes came out at 0.3 to 4 times the measured value."}, "notes": ["Wavevectors q are in the reciprocal axes of the conventional cell.", "The remaining notes are on the crystal's structure and ground state.", "r²SCAN puts Cu's and Ag's filled d levels too high, so such a compound's gap is typically 0.8 to 1.5 eV too narrow, and can close."], "caution": "Some of these results are doubtful; see the notes after them.", "values": {"conductivity_W_per_m_K": null}, "structure": {"cell": {"a": 3.348, "b": 6.308, "c": 9.456, "beta": 103.18}, "sites": [["Ag", "4e", 0.1341, 0.0047, 0.1529], ["C", "4e", 0.4024, 0.6114, 0.0027], ["O", "4e", 0.1561, 0.6724, 0.8891], ["O", "4e", 0.497, 0.2119, 0.3801]], "relaxed_in": "r²SCAN", "starting_structure": "a measured one from the Crystallography Open Database"}, "ground_state": {"method": "r²SCAN", "program": "dft", "energy_above_hull_meV_per_atom": 186, "magnetic_order": "none"}, "notes_on_the_results": {"notes": ["The conductivity isn't settled, since the fitted force constants give imaginary phonons, among them one of 4i cm⁻¹ at q = (1/2, 1/2, 1/2) (in the Brillouin zone of P2_1/c), with 82% of its kinetic energy on Ag and 13% on O, which may be the fit's error or a real instability.", "With the imaginary modes simply left out, phono3py gives 1.2 W/(m K) at 600 K, as a mean over directions, with principal values from 0.75 to 1.6. That is by relaxation times and tunnelling, and without four-phonon scattering. It may be far off, and counts as no value. In our test in DFT, five real crystals with modes of up to 110i cm⁻¹ came out at 0.3 to 1.9 times their measured conductivities.", "In its harmonic spectrum, by frozen waves, a mode at Γ or on the zone's boundary is too soft, beside the calculation's noise, to be sure of its frequency or that it's real."]}, "run_times": {"this_property": ["Drawing of randomly displaced supercells: 2 s on 4 vCPUs (Intel Xeon).", "r²SCAN single point, 56 runs: from 8 s (80 atoms, 4 k-points) to 20 s (80 atoms, 8 k-points) on 16 vCPUs (AMD EPYC), summing to 11 min.", "r²SCAN single point, 34 runs: from 16 s (64 atoms, 4 k-points) to 26 s (48 atoms, 2×2×2 k-mesh) on 4 vCPUs (AMD EPYC), summing to 13 min.", "r²SCAN DFPT permittivity and Born charges with their ground state (16 atoms, 72 k-points, further k-points of its own for the field's response): 17 s on 16 vCPUs (AMD EPYC).", "phono3py, harmonic phonons, after a fit of force constants to given forces (16 atoms, 455 q-points): 1.9 min on 16 vCPUs (AMD EPYC).", "phono3py, phonon Boltzmann transport by relaxation times with three-phonon scattering, after a fit of force constants to given forces (16 atoms, 455 q-points): 3.9 min on 16 vCPUs (AMD EPYC).", "Together these used 5.5 vCPU-hours."]}}